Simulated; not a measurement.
{"formula": "VS2", "space_group": "R3m", "property": "altermagnetism and spin splitting", "method": {"name": "r²SCAN+rVV10", "program": "dft", "known_error": "Its classing of a given order agreed with a second analysis for all 137 antiferromagnets in our tests, so it is as sure as the calculated order and structure."}, "notes": ["These values belong to the calculated collinear order, which may well not be the real one, and another order would have others.", "The remaining notes are on the crystal's structure and ground state.", "r²SCAN+rVV10 can choose the wrong magnetic order, or give one to a crystal that really has none."], "caution": "The crystal's structure or ground state is in some doubt; see the notes after the results.", "values": {"is_altermagnet": false, "largest_spin_moment_within_a_sphere_μB": 0.92}, "structure": {"cell": {"a": 3.175, "c": 18.193}, "sites": [["V", "3a", 0, 0, 0], ["S", "3a", 0, 0, 0.2521], ["S", "3a", 0, 0, 0.4148]], "relaxed_in": "r²SCAN+rVV10", "starting_structure": "a calculated one from the Alexandria database"}, "ground_state": {"method": "r²SCAN+rVV10", "program": "dft", "energy_above_hull_meV_per_atom": 13, "magnetic_order": "antiferromagnetic", "kind_of_order_is_decided_in_this_method": false}, "notes_on_the_results": {"notes": ["In the calculated order, spins are parallel out to 5.50 Å, and opposed in all of the V–V pairs at 6.34 Å and in none at 6.35 Å. The real crystal's pattern can be another.", "It isn't an altermagnet, since a translation takes one spin's atoms to the other's, which makes the two spins' bands the same at every k-point. None of the orders that were searched is one.", "The remaining notes are on the crystal's structure and ground state.", "The magnetic order is undecided, since the lowest states are too close to rank with confidence.", "Calculated moments can open a gap as narrow as this crystal's in one that is really a metal, as r²SCAN's do in TaSe₂, though a real gap may also be wider."]}}